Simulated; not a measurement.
{"formula": "Ca2CuRuO6", "space_group": "C2", "property": "refractive index and optical absorption", "method": {"name": "r²SCAN by independent particles, moved to HSE06's gap, without excitons, local fields, phonons or spin–orbit coupling", "program": "dft", "known_error": "We have no test on magnets, and in our tests on 54 other crystals with direct gaps over 1.2 eV, it missed the refractive index measured below the gap by 3% on average."}, "notes": ["The onsets share the error of HSE06's gap. In our tests on 44 magnetic insulators of 3d metals, HSE06 missed the measured gap, mostly an edge of absorption, by 0.7 eV on average, and was usually too wide.", "Coordinates of k are in the reciprocal axes of the conventional cell.", "The remaining notes are on the crystal's structure and ground state.", "r²SCAN binds monovalent Cu in oxides too weakly against divalent Cu and the metal, by about 0.1 eV for each Cu atom in our test against measurement. So it makes Cu₂O unstable against CuO and Cu, though the real one is stable.", "r²SCAN can choose the wrong magnetic order, or give one to a crystal that really has none."], "caution": "Some of these results are doubtful; see the notes after them.", "structure": {"cell": {"a": 9.307, "b": 5.393, "c": 5.46, "beta": 125.55}, "sites": [["Ca", "4c", 0.25, 0, 0.2641], ["Cu", "2a", 0, 0.4945, 0], ["Ru", "2b", 0, 0.9926, 0.5], ["O", "4c", 0.0534, 0.2416, 0.3121], ["O", "4c", 0.0562, 0.7455, 0.3069], ["O", "4c", 0.2449, 0.9741, 0.8411]], "relaxed_in": "r²SCAN", "starting_structure": "a calculated one from the Alexandria database"}, "values": {"refractive_index_at_long_wavelengths": 3.33, "electronic_permittivity": 11.1, "refractive_index_at_589_nm": 2.59, "refractive_index_at_589_nm_by_polarisation": {"along b": 2.59, "at 27° from c": 2.15, "at 62° from a": 3.11}, "birefringence_at_long_wavelengths": 0.089, "birefringence_at_589_nm": 0.954, "abbe_number": null, "onset_of_direct_absorption_at_1_per_μm_eV": 1.42, "onset_above_band_gap_eV": 0.51, "onset_of_direct_absorption_at_10_per_μm_eV": 1.55, "direct_absorption_at_589_nm_per_μm": 55, "efficiency_of_an_ideal_solar_cell_0.5_μm_thick_by_direct_absorption_percent": 18.9}, "ground_state": {"method": "r²SCAN", "program": "dft", "energy_above_hull_meV_per_atom": 58, "magnetic_order": "ferrimagnetic"}, "notes_on_the_results": {"notes": ["Every transition is moved up by 1.01 eV, which makes the least direct gap 1.24 eV, as in HSE06. The band gap in HSE06 is 0.91 eV, and without phonons nothing is absorbed between the two.", "The transition across r²SCAN's least direct gap, at the zone-boundary point k = (0.5, 0.5, −0.5), is forbidden or nearly so: its Kane energy 2|p|²/m is under 0.01 eV. No transition at that point up to 3.0 eV higher has a mean Kane energy of 1 eV.", "Some polarisation reaches 1 per μm at 1.39 eV, and at 1.47 eV all of them do, a spread of 0.08 eV. The first polarisation lies at 61° from a and the last at 13° from a, 74° apart.", "Up to 8 eV, the mean ε₂, smoothed by 0.1 eV, has peaks of 18 at 1.8 eV, 8.6 at 3.1 eV and 4.9 at 6.1 eV.", "Light of 589 nm lies above the direct gap, so the index there is the real part of a complex one, which we haven't tested and which can change fast with the wavelength. The mean index doesn't rise from 656 nm to 486, where it is 4.04 and 2.41, so it has no Abbe number.", "Sunlight (AM1.5G) offers 52.1 mA/cm² above the band gap of 0.91 eV, of which a film 500 nm thick on a mirror, with no reflection at its front, absorbs 33.4 by direct transitions. With only the radiative loss of a perfect absorber with that gap, a film's efficiency would be 18.9%. With so indirect a gap a real film also absorbs with a phonon's help, as silicon does, and could be far more efficient. That is as uncertain as the absorption near the edge.", "The shift exceeds the gap that it corrects, so the strength of the absorption near the edge is uncertain. Where that absorption is strong, the index is uncertain too, even at long wavelengths. In a magnet one shift for all transitions is crude, and those within an ion's own shell, which colour many such crystals, are missing.", "HSE06 can hold up moments and open a false gap in a compound of a 4d or 5d metal that is really a metal, as many ruthenates and molybdates are.", "The remaining notes are on the crystal's structure and ground state.", "Without a U, the gap in r²SCAN of a compound with moments on an open d shell can be several times too narrow.", "The ground state leaves out spin–orbit coupling, which is strong on Ru, and can change or remove the moments, and with them the order and any gap."]}, "run_times": {"this_property": ["HSE06 single point with band energies, 2 runs (10 atoms, 4×4×4 k-mesh, bands at 6 k-points, spin-polarised): 25 to 39 s each on 16 vCPUs (AMD EPYC).", "PBEsol+U single point, 6 runs (10 atoms, 3×3×3 k-mesh, spin-polarised): 8 to 11 s each on 4 vCPUs (AMD EPYC), summing to 55 s.", "PBEsol+U search for the lowest filling of the orbitals (10 atoms, 3×3×3 k-mesh, spin-polarised, light settings): 7 s on 4 vCPUs (AMD EPYC).", "r²SCAN single point with independent-particle optics (10 atoms, 7×7×7 k-mesh, 88 bands, k·p interpolation between the k-points, spin-polarised): 48 s on 16 vCPUs (AMD EPYC).", "r²SCAN single point with independent-particle optics (10 atoms, 7×7×7 k-mesh, 1 k-point for the optics, 27 empty bands, spin-polarised): 50 s on 16 vCPUs (AMD EPYC).", "Together these used 47 vCPU-minutes."]}}